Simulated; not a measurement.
{"material": "amorphous SiO₂/largely crystalline HfO₂ with an oxide layer of Tb", "family": "dipole layers between amorphous silica and largely crystalline hafnia", "design": {"dopant": "Tb", "codopant": null, "share": 50}, "added_cations_1e14_per_cm2": {"Tb": 7.26}, "method": "Learned potentials made this structure. NEP89 quenched the two films, and PET-MAD relaxed them, and then, with every mass set to 25 u, melted the middle of the stack at 5000 K, held it at 3200 K for 4.5 ps, cooled it to 1400 K in 9 ps and then to 100 K, and relaxed it. r²SCAN in our DFT code at 500 eV (PAW, Γ point, dipole correction) then relaxed it for up to 12 steps, towards 0.12 eV/Å. Atoms tagged 0 stayed where the potentials put them, and those tagged 2 moved as one body. The undoped stacks' and crystalline oxides' values were calculated beforehand in our DFT code, with the same PAW files. A threshold shift is the vacuum step of a blank, which is the same stack with a layer of HfO₂, less this stack's. The learned potential is poor for open 4f shells, so it melted Y in place of Tb, and only the DFT relaxation tells the two apart. There Tb is trivalent, with its 4f electrons held in the core, so their levels are left out of the gap.", "check_against_measurements": "This method missed its check: for six elements, differences between mean shifts were 0.32 V off, where 0.25 was allowed and predicting no change gives 0.44. That supports a large change's direction, and not its size. The other quantities are unchecked. No measured shift was compared for Tb.", "limits": "There is no silicon channel, gate metal or fixed charge, and the layer was put at the interface by hand. The potentials have no explicit long-range electrostatics. PET-MAD's energies favour large dipoles more than r²SCAN's do, so it probably exaggerates differences between layers. The slab's free faces can set its gap. The melt's height is fixed by an assumed volume for each oxide, which the added thickness mostly repeats.", "note": "This is one small glass. Its step scatters from glass to glass by 0.6 to 1.2 V, depending on the layer, so only the mean of many is a prediction. A state's shares are as our DFT code divides it among the atoms, and another division would give other shares.", "caution": "Some of these results are doubtful; see the notes after them.", "zero_of_the_shifts": "The blank only adds HfO₂ to HfO₂, which should shift nothing, yet its vacuum step lies 0.26 ± 0.05 V from that of the stack with no layer, for an unknown cause. So the zero of these shifts is unsure by about that much, and those from the blank were mostly more negative than the measured ones.", "threshold_shift_of_all_cells_V": {"mean": -0.387, "standard_error": 0.08, "cells": 128, "mean_from_the_stack_with_no_layer": -0.123}, "r2SCAN": {"vacuum_step_hafnia_less_silica_eV": -0.236, "slab_gap_eV": 3.38, "highest_filled_state_shares": {"O": 0.92, "Si": 0.0, "Hf": 0.01, "Tb": 0.07}, "lowest_empty_state_shares": {"O": 0.68, "Si": 0.16, "Hf": 0.02, "Tb": 0.14}, "threshold_shift_V": -0.818, "largest_force_left_eV_per_angstrom": 0.387, "dopants": {"Tb": {"effective_coordination_number": 5.11, "oxygen_bond_angstrom": 2.283, "share_of_its_oxygens_on_Si": 0.12, "share_of_its_oxygens_on_Hf": 0.68}}, "Si_O_Si_bridges": 48, "oxygens_on_one_Si": 1, "O_O_bonds": 0}, "structure_from_the_learned_potentials": {"cell_angstrom": [10.5, 10.5, 29.0], "elements": "O Si O O O Si Si Si Si O O Si O O Si O O Si O O O Si O O O O O Si Si Si O O O O O Si O Si O Si O O O Si Si O O O Si Si O O Si O Si O O O O O O Si O O Si O O O O O O Si Hf O O Hf O Hf O Hf O O Hf O Hf O O O O O Hf Hf Hf O O Hf O O O Hf O Hf O Hf O O O O Hf Hf Hf Hf O Hf O O O Hf O O O O O Hf O Hf O O O O Hf O O O O Hf O O O O O Hf O O Tb O O Tb Tb Tb O O Tb Tb O O Tb O Tb O O O O O", "tags": "00010110100001111010110111100011010001011100000110011110100001100101011122221121112222111111222122112222111122111222211221212211111221112122221111111111111111111111", "positions_angstrom": [[9.705, 2.914, 5.178], [5.353, 4.503, 6.589], [2.316, 9.972, 5.703], [6.208, 3.679, 10.464], [0.91, 6.389, 7.519], [8.923, 6.068, 12.232], [5.175, 10.49, 11.609], [0.956, 6.766, 5.92], [1.337, 6.966, 11.601], [6.154, 0.969, 7.784], [7.594, 1.298, 5.616], [10.492, 2.656, 8.328], [0.578, 3.699, 7.233], [7.605, 8.637, 10.191], [4.944, 2.711, 10.748], [1.373, 7.139, 9.966], [2.215, 10.072, 10.104], [9.18, 1.547, 5.955], [5.234, 10.105, 10.029], [6.654, 5.392, 6.21], [1.232, 3.345, 11.405], [2.239, 9.817, 11.715], [1.204, 1.643, 8.706], [0.996, 0.159, 12.36], [7.893, 7.544, 12.62], [5.455, 1.578, 11.791], [9.391, 4.477, 11.957], [7.882, 5.614, 7.215], [3.874, 9.891, 6.24], [2.011, 6.292, 8.704], [10.43, 6.809, 12.378], [6.249, 6.316, 9.751], [5.508, 2.968, 6.072], [2.308, 5.692, 11.934], [10.183, 0.298, 5.605], [0.75, 9.684, 6.168], [4.953, 0.424, 5.537], [7.675, 7.13, 9.558], [9.308, 1.839, 7.553], [2.398, 4.369, 10.987], [10.183, 10.49, 10.072], [3.776, 3.629, 11.345], [0.666, 5.363, 5.096], [6.073, 1.426, 6.219], [3.725, 6.947, 6.402], [9.153, 5.271, 6.37], [5.13, 4.514, 8.21], [2.296, 4.837, 9.419], [10.114, 3.307, 11.218], [10.303, 4.247, 5.912], [4.221, 5.457, 5.944], [9.868, 3.338, 9.623], [1.007, 0.08, 9.124], [8.872, 9.944, 12.25], [6.311, 4.76, 9.284], [3.804, 10.355, 7.804], [9.588, 1.903, 11.841], [2.442, 7.147, 5.466], [4.506, 8.368, 6.165], [0.769, 9.697, 7.802], [0.193, 8.203, 5.702], [7.694, 8.915, 11.801], [6.312, 9.617, 12.349], [7.91, 7.113, 7.866], [4.909, 0.551, 8.753], [2.056, 8.291, 12.182], [7.689, 4.542, 8.436], [4.388, 1.945, 9.428], [3.37, 6.848, 7.998], [3.711, 10.223, 12.287], [8.677, 6.329, 10.545], [10.034, 0.378, 11.641], [0.961, 6.574, 23.465], [0.952, 2.571, 21.897], [0.96, 5.097, 22.081], [4.458, 1.32, 23.478], [6.293, 1.17, 19.991], [2.732, 10.3, 18.623], [2.71, 5.423, 23.897], [0.923, 2.32, 19.827], [4.715, 3.497, 18.237], [5.989, 10.279, 16.411], [6.208, 3.983, 22.371], [6.21, 0.171, 23.904], [0.957, 1.316, 23.477], [7.956, 10.35, 22.083], [7.913, 0.945, 18.057], [2.696, 3.706, 20.101], [2.697, 8.963, 20.19], [9.742, 8.923, 20.234], [6.272, 5.025, 18.346], [4.57, 2.3, 19.86], [7.959, 6.572, 23.468], [4.455, 7.82, 21.89], [0.958, 10.352, 22.076], [9.675, 5.003, 18.37], [2.707, 2.613, 23.852], [7.954, 2.573, 21.892], [2.73, 6.385, 19.917], [9.682, 10.189, 18.525], [6.211, 7.862, 23.845], [7.958, 1.321, 23.476], [4.46, 10.348, 22.088], [2.708, 3.981, 22.376], [9.719, 3.706, 20.182], [2.756, 1.198, 20.094], [0.866, 3.457, 18.099], [4.335, 6.065, 17.962], [6.208, 9.234, 22.373], [9.708, 9.237, 22.362], [6.247, 10.193, 18.486], [2.668, 4.796, 18.358], [9.652, 1.184, 19.951], [4.459, 6.567, 23.472], [2.702, 7.865, 23.842], [9.701, 2.617, 23.854], [7.954, 7.822, 21.883], [0.982, 7.498, 19.762], [9.758, 6.422, 19.907], [9.71, 5.428, 23.895], [4.458, 5.096, 22.082], [7.983, 3.678, 18.105], [9.709, 7.868, 23.832], [4.393, 7.525, 19.688], [4.455, 2.569, 21.892], [2.707, 9.234, 22.368], [2.866, 0.591, 16.283], [1.024, 0.866, 18.372], [8.267, 5.524, 13.727], [6.109, 8.941, 20.168], [7.952, 7.553, 19.773], [9.71, 0.173, 23.893], [6.209, 5.421, 23.896], [7.959, 8.95, 18.324], [4.303, 8.873, 18.089], [7.966, 2.376, 19.712], [2.704, 0.171, 23.896], [9.992, 0.096, 16.577], [7.958, 5.1, 22.08], [0.961, 7.822, 21.879], [6.206, 2.614, 23.846], [9.707, 3.985, 22.376], [6.282, 3.736, 20.209], [9.48, 2.336, 15.346], [4.626, 2.188, 16.436], [9.069, 8.326, 15.52], [0.897, 8.775, 18.159], [0.373, 7.41, 16.244], [7.457, 7.156, 14.959], [8.14, 4.003, 15.377], [5.322, 7.639, 14.96], [6.57, 2.373, 15.5], [0.812, 1.779, 16.335], [4.158, 5.947, 15.707], [4.482, 0.917, 18.316], [6.101, 6.44, 19.851], [4.086, 9.169, 15.772], [6.335, 5.276, 16.241], [8.027, 0.647, 15.762], [9.651, 5.419, 16.374], [1.044, 6.076, 18.1], [7.961, 6.204, 18.259], [3.073, 4.052, 16.359], [2.576, 7.509, 15.747]]}, "structure_after_r2SCAN": {"cell_angstrom": [10.5, 10.5, 29.0], "elements": "O Si O O O Si Si Si Si O O Si O O Si O O Si O O O Si O O O O O Si Si Si O O O O O Si O Si O Si O O O Si Si O O O Si Si O O Si O Si O O O O O O Si O O Si O O O O O O Si Hf O O Hf O Hf O Hf O O Hf O Hf O O O O O Hf Hf Hf O O Hf O O O Hf O Hf O Hf O O O O Hf Hf Hf Hf O Hf O O O Hf O O O O O Hf O Hf O O O O Hf O O O O Hf O O O O O Hf O O Tb O O Tb Tb Tb O O Tb Tb O O Tb O Tb O O O O O", "tags": "00010110100001111010110111100011010001011100000110011110100001100101011122221121112222111111222122112222111122111222211221212211111221112122221111111111111111111111", "positions_angstrom": [[9.705, 2.914, 5.178], [5.353, 4.503, 6.589], [2.316, 9.972, 5.703], [6.268, 3.641, 10.428], [0.91, 6.389, 7.519], [8.968, 6.107, 12.063], [5.185, 10.498, 11.598], [0.956, 6.766, 5.92], [1.351, 6.976, 11.584], [6.154, 0.969, 7.784], [7.594, 1.298, 5.616], [10.492, 2.656, 8.328], [0.578, 3.699, 7.233], [7.635, 8.676, 10.127], [4.98, 2.723, 10.73], [1.376, 7.134, 9.953], [2.249, 10.12, 10.102], [9.18, 1.547, 5.955], [5.223, 10.106, 10.025], [6.654, 5.392, 6.21], [1.402, 3.177, 11.29], [2.26, 9.822, 11.701], [1.204, 1.643, 8.706], [0.995, 0.125, 12.368], [7.976, 7.558, 12.439], [5.428, 1.585, 11.788], [9.862, 4.65, 11.889], [7.882, 5.614, 7.215], [3.874, 9.891, 6.24], [2.011, 6.292, 8.704], [10.442, 6.976, 12.37], [6.288, 6.314, 9.776], [5.508, 2.968, 6.072], [2.256, 5.649, 11.932], [10.183, 0.298, 5.605], [0.75, 9.684, 6.168], [4.953, 0.424, 5.537], [7.698, 7.154, 9.531], [9.308, 1.839, 7.553], [2.453, 4.352, 10.957], [10.211, 10.454, 10.083], [3.891, 3.735, 11.346], [0.666, 5.363, 5.096], [6.073, 1.426, 6.219], [3.725, 6.947, 6.402], [9.153, 5.271, 6.37], [5.13, 4.514, 8.21], [2.328, 4.842, 9.405], [10.274, 3.327, 11.17], [10.303, 4.247, 5.912], [4.221, 5.457, 5.944], [9.909, 3.394, 9.599], [1.02, 0.08, 9.122], [8.804, 10.079, 12.248], [6.323, 4.764, 9.282], [3.804, 10.355, 7.804], [9.651, 1.956, 11.746], [2.442, 7.147, 5.466], [4.506, 8.368, 6.165], [0.769, 9.697, 7.802], [0.193, 8.203, 5.702], [7.712, 8.945, 11.743], [6.322, 9.621, 12.315], [7.91, 7.113, 7.866], [4.909, 0.551, 8.753], [2.159, 8.277, 12.103], [7.689, 4.542, 8.436], [4.384, 1.948, 9.431], [3.37, 6.848, 7.998], [3.735, 10.21, 12.322], [8.784, 6.324, 10.393], [10.046, 0.414, 11.628], [0.996, 6.506, 22.532], [0.987, 2.504, 20.964], [0.995, 5.029, 21.148], [4.494, 1.252, 22.544], [6.37, 1.094, 19.088], [2.791, 10.238, 17.64], [2.745, 5.355, 22.964], [0.956, 2.278, 18.909], [4.611, 3.425, 17.396], [6.198, 9.904, 15.544], [6.243, 3.915, 21.438], [6.246, 0.104, 22.97], [0.992, 1.249, 22.544], [7.992, 10.282, 21.15], [8.009, 0.843, 17.148], [2.654, 3.649, 19.206], [2.73, 8.897, 19.257], [9.829, 8.86, 19.315], [6.192, 4.892, 17.507], [4.625, 2.159, 18.949], [7.994, 6.505, 22.535], [4.49, 7.753, 20.956], [0.994, 10.284, 21.142], [9.686, 4.962, 17.413], [2.742, 2.546, 22.918], [7.989, 2.505, 20.958], [2.729, 6.31, 19.011], [9.764, 10.131, 17.629], [6.246, 7.795, 22.912], [7.993, 1.254, 22.542], [4.495, 10.28, 21.155], [2.744, 3.914, 21.442], [9.738, 3.656, 19.259], [2.833, 1.126, 19.132], [0.825, 3.43, 17.177], [4.32, 5.98, 17.057], [6.243, 9.167, 21.44], [9.743, 9.17, 21.428], [6.346, 10.107, 17.564], [2.664, 4.723, 17.472], [9.705, 1.12, 19.063], [4.494, 6.5, 22.539], [2.737, 7.798, 22.909], [9.736, 2.55, 22.92], [7.989, 7.755, 20.949], [1.0, 7.449, 18.834], [9.713, 6.376, 18.894], [9.745, 5.36, 22.962], [4.493, 5.029, 21.149], [8.023, 3.61, 17.162], [9.744, 7.8, 22.899], [4.385, 7.457, 18.762], [4.49, 2.501, 20.959], [2.742, 9.166, 21.434], [2.932, 0.474, 15.449], [1.077, 0.837, 17.477], [8.012, 5.387, 13.196], [6.152, 8.859, 19.23], [7.917, 7.462, 18.844], [9.745, 0.106, 22.96], [6.244, 5.354, 22.963], [8.052, 8.857, 17.437], [4.314, 8.777, 17.166], [8.034, 2.289, 18.782], [2.739, 0.103, 22.963], [10.156, -0.014, 15.691], [7.993, 5.032, 21.147], [0.996, 7.754, 20.946], [6.241, 2.546, 22.913], [9.742, 3.917, 21.443], [6.326, 3.65, 19.267], [9.518, 2.157, 14.463], [4.604, 2.168, 15.517], [9.055, 8.374, 14.804], [0.987, 8.724, 17.239], [0.451, 7.426, 15.323], [7.529, 6.913, 14.833], [8.016, 3.676, 14.665], [5.435, 7.369, 14.244], [6.574, 2.031, 14.642], [0.9, 1.75, 15.422], [4.106, 5.768, 14.739], [4.608, 0.823, 17.358], [6.089, 6.352, 18.976], [4.23, 9.029, 14.863], [6.127, 4.841, 15.439], [8.186, 0.252, 14.78], [9.591, 5.478, 15.466], [1.057, 6.032, 17.168], [7.821, 6.177, 17.217], [2.988, 3.88, 15.467], [2.641, 7.418, 14.817]]}, "notes_on_the_results": {"known_limit": "Where our DFT code holds a lanthanide's 4f shell in the core, it uses pslibrary's PAW files with an added f projector. That projector was set by agreement with VASP, so a repeat in VASP isn't wholly independent. "}, "run_times": ["melt and quench of 2 cells with the learned potential PET-MAD, 64 runs (164 atoms): 2,140 to 5,360 s each on 4 vCPUs (AMD EPYC, Intel Xeon).", "r²SCAN relaxation in our DFT code, 128 runs (164 atoms): 125 to 1,209 s each on 16 vCPUs (AMD EPYC, Intel Xeon).", "HSE06 single point in our DFT code, 4 runs (164 atoms): 485 to 1,834 s each on 16 vCPUs (AMD EPYC, Intel Xeon)."]}